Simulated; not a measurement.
{"formula": "TaAl3", "space_group": "I4/mmm", "property": "an error bar on a formation energy", "method": {"name": "BEEF-vdW's ensemble, starting from the crystal as relaxed in r²SCAN", "program": "VASP 6.6.1", "settings": {"compare": "elements"}, "run_in": "BEEF-vdW", "as_run": ["Energies in BEEF-vdW, by VASP. Each spread is one standard deviation over its ensemble of functionals, with the structures and densities held.", "The crystal was relaxed again in BEEF-vdW, without spin, as its ground state had no moments, and its volume grew by 1.7%."], "by_quantity": ["formation energy: BEEF-vdW, with its ensemble's spread"], "in_general": "The crystal, its elements and competing phases are relaxed in BEEF-vdW, which has an ensemble of variants (Wellendorff et al., 2012). All variants are GGAs with the same dispersion, so their spread misses shared errors. Of our 124 nonmagnetic compounds, 65% had a measured enthalpy within one spread. BEEF-vdW's formation enthalpies averaged 0.18 eV per atom too shallow for insulators, 0.12 for carbides, nitrides and borides, and about right for intermetallics. VASP gives the energies, their parts, forces and stresses, and ASE makes the ensemble's members from the parts. Our own scripts step the structures to their minima, take differences between phases, and work out the members' spread and shares."}, "notes": ["Energies in BEEF-vdW, by VASP. Each spread is one standard deviation over its ensemble of functionals, with the structures and densities held.", "It wasn't set against any competing phase."], "values": {"formation_energy_in_BEEF-vdW_in_eV_per_atom": -0.325, "spread_of_the_formation_energy_over_BEEF-vdW's_ensemble_in_eV_per_atom": 0.025}, "structure": {"cell": {"a": 3.836, "c": 8.505}, "sites": [["Ta", "2a", 0, 0, 0], ["Al", "2b", 0, 0, 0.5], ["Al", "4d", 0, 0.5, 0.25]], "relaxed_in": "r²SCAN", "starting_structure": "a measured one from the Crystallography Open Database"}, "notes_on_the_results": {"notes": ["The crystal was relaxed again in BEEF-vdW, without spin, as its ground state had no moments, and its volume grew by 1.7%.", "Formation energy: −0.325 eV per atom, with a spread of 0.025, from bcc Ta (space group Im-3m) and fcc Al (space group Fm-3m)."], "on_the_method": {"uncertainty_of_the_calculation": {"formation energy": "0.03 eV per atom"}}}, "run_times": {"this_calculation": ["VASP, BEEF-vdW single point (4 atoms, 75 k-points, light settings): 9 s on 16 vCPUs (AMD EPYC).", "The learned potential PET-OMat, finite-difference Hessian to precondition DFT's relaxation, 2 runs (4 atoms): 7 to 10 s each on 4 vCPUs.", "VASP, BEEF-vdW relaxation, 2 runs (4 atoms, 3 steps): 64 s (400 k-points) and 78 s (2,025 k-points) on 16 vCPUs (AMD EPYC).", "VASP, BEEF-vdW single point with its error ensemble, 3 runs: from 16 s (1 atom, 19×19×19 k-mesh) to 57 s (4 atoms, 2,025 k-points) on 16 vCPUs (AMD EPYC), summing to 98 s.", "Together these used 68 vCPU-minutes."]}}